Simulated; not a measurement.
{"series": "Ions by the loss of Br from MCp2Br, in the gas", "what_changes": "the central atom, M", "about": "These values are gathered from the members' own records, and the series may have further members that aren't given here. A pair of members is compared in the methods that have both. The methods disagree on it if two put it in opposite orders, each by more than any stated margin, and it's otherwise too close to tell if one is within that margin. Signs are counted likewise. A percentage is null where the mean size is within the margin. Agreement between methods doesn't show that they're right.", "quantities": [{"quantity": "the threshold at 0 K of dissociative attachment, with the electron on what is lost, in eV", "methods_and_checks": ["A threshold is the least energy that an electron has to bring for the parts at rest, with no barrier or resonance calculated, and a negative one means that the step gives out energy. Single points in PySCF, in a triple-zeta basis with diffuse functions (quadruple zeta for CCSD(T)), on ωB97X-D3(BJ) structures, with a shared spin–orbit shift and, unless the value is vertical, zero-point energy. A member may never have been made. Each ion has the lowest form that any start reached. Other isomers weren't searched for, and may lie lower. Thresholds of attachment aren't checked against measurements."], "members": [{"member": "e⁻ + ScCp2Br → ScCp2 + Br⁻", "ωB97M-V": 1.03, "PBE0-D3(BJ)": 1.07, "r²SCAN-D4": 1.11, "B2GP-PLYP-D3(BJ)": 1.33}, {"member": "e⁻ + YCp2Br → YCp2 + Br⁻", "ωB97M-V": 1.69, "PBE0-D3(BJ)": 1.61, "r²SCAN-D4": 1.59, "B2GP-PLYP-D3(BJ)": 1.76}, {"member": "e⁻ + LaCp2Br → LaCp2 + Br⁻", "ωB97M-V": 1.6, "PBE0-D3(BJ)": 1.45, "r²SCAN-D4": 1.38, "B2GP-PLYP-D3(BJ)": 1.63}, {"member": "e⁻ + HfCp2Br → HfCp2 + Br⁻", "note": "The singlet of HfCp2 lies too close to its triplet to be sure of its spin.", "ωB97M-V": 1.57, "PBE0-D3(BJ)": 1.49, "r²SCAN-D4": 1.46, "B2GP-PLYP-D3(BJ)": 1.67}, {"member": "e⁻ + MoCp2Br → MoCp2 + Br⁻", "ωB97M-V": -0.36, "PBE0-D3(BJ)": -0.32, "r²SCAN-D4": -0.3, "B2GP-PLYP-D3(BJ)": -0.08}], "agreement": {"margin": 0.05, "all methods": {"on_each_member's_sign": {"agree": 5, "disagree": 0}, "on_each_pair's_order": {"agree": 9, "disagree": 0, "too_close_to_tell": 1}}, "PBE0-D3(BJ) against ωB97M-V": {"on_each_member's_sign": {"agree": 5, "disagree": 0}, "on_each_pair's_order": {"agree": 9, "disagree": 0, "too_close_to_tell": 1}, "mean_difference": -0.046, "mean_absolute_difference_as_percent_of_the_mean_size": 6.2, "mean_absolute_difference_in_changes_between_members_as_percent_of_their_mean_size": 10.7}, "r²SCAN-D4 against ωB97M-V": {"on_each_member's_sign": {"agree": 5, "disagree": 0}, "on_each_pair's_order": {"agree": 9, "disagree": 0, "too_close_to_tell": 1}, "mean_difference": -0.058, "mean_absolute_difference_as_percent_of_the_mean_size": 9.1, "mean_absolute_difference_in_changes_between_members_as_percent_of_their_mean_size": 16.5}, "B2GP-PLYP-D3(BJ) against ωB97M-V": {"on_each_member's_sign": {"agree": 5, "disagree": 0}, "on_each_pair's_order": {"agree": 9, "disagree": 0, "too_close_to_tell": 1}, "mean_difference": 0.156, "mean_absolute_difference_as_percent_of_the_mean_size": 12.5, "mean_absolute_difference_in_changes_between_members_as_percent_of_their_mean_size": 16.1}}}, {"quantity": "the threshold at 0 K of dissociative ionisation, in eV", "methods_and_checks": ["A threshold is the least energy that an electron has to bring for the parts at rest, with no barrier or resonance calculated, and a negative one means that the step gives out energy. Single points in PySCF, in a triple-zeta basis with diffuse functions (quadruple zeta for CCSD(T)), on ωB97X-D3(BJ) structures, with a shared spin–orbit shift and, unless the value is vertical, zero-point energy. A member may never have been made. Each ion has the lowest form that any start reached. Other isomers weren't searched for, and may lie lower. The check that follows covers only the members that are marked as within it. On 16 measured thresholds of dissociative ionisation (of halomethanes, three hydrides and three carbonyls), ωB97M-V is off by a mean of 0.25 eV (2.1%), which passes the limit of 3% that was set beforehand, as do its trends."], "members": [{"member": "e⁻ + ScCp2Br → ScCp2⁺ + Br + 2 e⁻", "ωB97M-V": 9.45, "PBE0-D3(BJ)": 9.49, "r²SCAN-D4": 9.61, "B2GP-PLYP-D3(BJ)": 9.6}, {"member": "e⁻ + YCp2Br → YCp2⁺ + Br + 2 e⁻", "ωB97M-V": 9.59, "PBE0-D3(BJ)": 9.59, "r²SCAN-D4": 9.7, "B2GP-PLYP-D3(BJ)": 9.72}, {"member": "e⁻ + LaCp2Br → LaCp2⁺ + Br + 2 e⁻", "ωB97M-V": 9.35, "PBE0-D3(BJ)": 9.33, "r²SCAN-D4": 9.43, "B2GP-PLYP-D3(BJ)": 9.46}, {"member": "e⁻ + HfCp2Br → HfCp2⁺ + Br + 2 e⁻", "ωB97M-V": 10.03, "PBE0-D3(BJ)": 10.06, "r²SCAN-D4": 10.18, "B2GP-PLYP-D3(BJ)": 10.2}, {"member": "e⁻ + MoCp2Br → MoCp2⁺ + Br + 2 e⁻", "ωB97M-V": 8.74, "PBE0-D3(BJ)": 8.75, "r²SCAN-D4": 8.87, "B2GP-PLYP-D3(BJ)": 9.05}], "agreement": {"margin": 0.05, "all methods": {"on_each_member's_sign": {"agree": 5, "disagree": 0}, "on_each_pair's_order": {"agree": 10, "disagree": 0}}, "PBE0-D3(BJ) against ωB97M-V": {"on_each_member's_sign": {"agree": 5, "disagree": 0}, "on_each_pair's_order": {"agree": 10, "disagree": 0}, "mean_difference": 0.012, "mean_absolute_difference_as_percent_of_the_mean_size": 0.2, "mean_absolute_difference_in_changes_between_members_as_percent_of_their_mean_size": 5.3}, "r²SCAN-D4 against ωB97M-V": {"on_each_member's_sign": {"agree": 5, "disagree": 0}, "on_each_pair's_order": {"agree": 10, "disagree": 0}, "mean_difference": 0.126, "mean_absolute_difference_as_percent_of_the_mean_size": 1.3, "mean_absolute_difference_in_changes_between_members_as_percent_of_their_mean_size": 7.1}, "B2GP-PLYP-D3(BJ) against ωB97M-V": {"on_each_member's_sign": {"agree": 5, "disagree": 0}, "on_each_pair's_order": {"agree": 10, "disagree": 0}, "mean_difference": 0.174, "mean_absolute_difference_as_percent_of_the_mean_size": 1.8, "mean_absolute_difference_in_changes_between_members_as_percent_of_their_mean_size": 15.6}}}, {"quantity": "the threshold at 0 K of dissociative attachment, with the electron on what remains, in eV", "methods_and_checks": ["A threshold is the least energy that an electron has to bring for the parts at rest, with no barrier or resonance calculated, and a negative one means that the step gives out energy. Single points in PySCF, in a triple-zeta basis with diffuse functions (quadruple zeta for CCSD(T)), on ωB97X-D3(BJ) structures, with a shared spin–orbit shift and, unless the value is vertical, zero-point energy. A member may never have been made. Each ion has the lowest form that any start reached. Other isomers weren't searched for, and may lie lower. Thresholds of attachment aren't checked against measurements."], "members": [{"member": "e⁻ + ScCp2Br → ScCp2⁻ + Br", "note": "The singlet of ScCp2⁻ lies too close to its triplet to be sure of its spin.", "ωB97M-V": 4.41, "PBE0-D3(BJ)": 4.25, "r²SCAN-D4": 4.21, "B2GP-PLYP-D3(BJ)": 4.62}, {"member": "e⁻ + YCp2Br → YCp2⁻ + Br", "note": "In ωB97M-V, YCp2⁻ is a mixture of spins (⟨S²⟩ is 0.22, against 0.00 for a pure singlet), and no energy is corrected for that.", "ωB97M-V": 4.61, "PBE0-D3(BJ)": 4.49, "r²SCAN-D4": 4.44, "B2GP-PLYP-D3(BJ)": 4.68}, {"member": "e⁻ + LaCp2Br → LaCp2⁻ + Br", "note": "The triplet of LaCp2⁻ lies too close to its singlet to be sure of its spin. In ωB97M-V, LaCp2⁻ is a mixture of spins (⟨S²⟩ is 0.59, against 0.00 for a pure singlet), and no energy is corrected for that.", "ωB97M-V": 4.44, "PBE0-D3(BJ)": 4.24, "r²SCAN-D4": 4.2, "B2GP-PLYP-D3(BJ)": 4.42}, {"member": "e⁻ + HfCp2Br → HfCp2⁻ + Br", "ωB97M-V": 4.71, "PBE0-D3(BJ)": 4.45, "r²SCAN-D4": 4.42, "B2GP-PLYP-D3(BJ)": 4.71}, {"member": "e⁻ + MoCp2Br → MoCp2⁻ + Br", "ωB97M-V": 2.42, "PBE0-D3(BJ)": 2.45, "r²SCAN-D4": 2.52, "B2GP-PLYP-D3(BJ)": 2.39}], "agreement": {"margin": 0.05, "all methods": {"on_each_member's_sign": {"agree": 5, "disagree": 0}, "on_each_pair's_order": {"agree": 8, "disagree": 0, "too_close_to_tell": 2}}, "PBE0-D3(BJ) against ωB97M-V": {"on_each_member's_sign": {"agree": 5, "disagree": 0}, "on_each_pair's_order": {"agree": 8, "disagree": 0, "too_close_to_tell": 2}, "mean_difference": -0.142, "mean_absolute_difference_as_percent_of_the_mean_size": 3.7, "mean_absolute_difference_in_changes_between_members_as_percent_of_their_mean_size": 13.8}, "r²SCAN-D4 against ωB97M-V": {"on_each_member's_sign": {"agree": 5, "disagree": 0}, "on_each_pair's_order": {"agree": 8, "disagree": 0, "too_close_to_tell": 2}, "mean_difference": -0.16, "mean_absolute_difference_as_percent_of_the_mean_size": 4.9, "mean_absolute_difference_in_changes_between_members_as_percent_of_their_mean_size": 17.8}, "B2GP-PLYP-D3(BJ) against ωB97M-V": {"on_each_member's_sign": {"agree": 5, "disagree": 0}, "on_each_pair's_order": {"agree": 8, "disagree": 0, "too_close_to_tell": 2}, "mean_difference": 0.046, "mean_absolute_difference_as_percent_of_the_mean_size": 1.6, "mean_absolute_difference_in_changes_between_members_as_percent_of_their_mean_size": 11.9}}}]}